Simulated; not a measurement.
{"formula": "Rb2NaScCl6", "space_group": "Fm-3m", "property": "band gap", "method": {"name": "HSE06, without phonons or spin–orbit coupling, but for the values that name the coupling", "program": "dft"}, "structure": {"cell": {"a": 10.275}, "sites": [["Rb", "8c", 0.25, 0.25, 0.25], ["Na", "4a", 0, 0, 0], ["Sc", "4b", 0.5, 0.5, 0.5], ["Cl", "24e", 0.2595, 0, 0]], "relaxed_in": "r²SCAN+rVV10", "starting_structure": "a calculated one from the Materials Project"}, "values": {"band_gap_eV": 5.54, "gap_type": "direct", "valence_top_at": "Γ", "conduction_bottom_at": "Γ", "least_direct_gap_eV": 5.54, "band_gap_with_spin_orbit_eV": 5.52}, "ground_state": {"method": "r²SCAN+rVV10", "program": "dft", "energy_above_hull_meV_per_atom": 0, "band_gap_eV": 4.39, "magnetic_order": "none"}, "notes_on_the_results": {"notes": ["The gap with spin–orbit coupling is HSE06's, less the 0.02 eV that the coupling takes from the gap in r²SCAN on this structure."], "on_the_method": {"known_error": "In our tests on ten ionic halides to which it gave 4 to 6 eV, HSE06 was 1.1 to 2.6 eV narrower than the measured band gap."}}, "run_times": {"this_property": ["HSE06 single point with band energies (10 atoms, 3×3×3 k-mesh, bands at 3 k-points): 15 s on 16 vCPUs (Intel Xeon).", "r²SCAN single point, 2 runs (10 atoms): 7 s (4×4×4 k-mesh) and 11 s (5×5×5 k-mesh) on 4 vCPUs (Intel Xeon).", "r²SCAN single point with band energies, 2 runs (10 atoms, 4×4×4 k-mesh): 10 s (bands at 2 k-points) and 12 s (bands at 20 k-points) on 4 vCPUs (Intel Xeon).", "r²SCAN+SOC single point with band energies (10 atoms, 4×4×4 k-mesh, with a search for the band edges over many further k-points): 6 s on 16 vCPUs (Intel Xeon).", "Together these used 8.3 vCPU-minutes.", "Of these, the runs added for a study of the band edges with spin–orbit coupling (methods run: r²SCAN, r²SCAN+SOC) used 4.3 vCPU-minutes.", "A calculation may also rest on runs that weren't added for it."]}}